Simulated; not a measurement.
{"formula": "La2NiPd4Ga3", "space_group": "P-4m2", "property": "relaxed structure and formation energy", "method": {"name": "r²SCAN", "program": "dft", "known_error": "On alloys and other crystals with few anions or none in our tests, it missed measured formation enthalpies by 0.05 eV per atom and volumes by 1.5% on average. Its competing phases and elements may have used any of our builds. Put on one zero, their energies agreed within 0.13 meV per atom in nine of ten, but about one magnetic run in fifty ended in another state."}, "notes": ["A learned potential took the relaxation's first steps, and DFT finished it. No distortion of lower symmetry was looked for, except any that an order of spins or orbitals brings, so the crystal may be unstable against one.", "The hull is built from a list of measured and predicted phases of these elements, in the same method. Most of those were relaxed by a learned potential and then loosely by DFT, which in a few left the potential's cell as it was.", "In our tests the cohesive energies of 22 transition metals missed by 0.4 eV per atom on average, and a compound carries its elements' errors in proportion.", "The states at the Fermi level are averaged over about 0.1 eV.", "A label such as Pd1 counts that element's sites, in the structure's order.", "Our list of phases has no other structure of this formula, so none was compared."], "values": {"formation_energy_eV_per_atom": -0.743, "energy_above_hull_meV_per_atom": 64, "cohesive_energy_eV_per_atom": 4.49, "band_gap_eV": 0.0, "states_at_fermi_level_per_eV_per_atom": 0.68, "unenhanced_sommerfeld_coefficient_mJ_per_K2_per_mol_of_atoms": 1.6, "density_g_per_cm3": 8.46, "volume_Å3_per_atom": 19.06, "magnetic_order": "none", "dimensions_of_bonding": 3, "is_polar": false, "nearest_neighbours_Å": {"Pd–Ga": 2.51, "Ni–Pd": 2.55, "La–Pd": 3.21}, "neighbours": {"La": "8 Pd (4 at 3.21 and 4 at 3.47 Å), 2 Ni at 3.28 Å and 6 Ga (2 at 3.28 and 4 at 3.33 Å)", "Ni": "4 Pd at 2.55 Å, 4 Ga at 3.02 Å and 4 La at 3.28 Å [distorted cuboctahedron]", "Pd1 and Pd2": "4 Ga at 2.51 Å, 4 Pd at 3.02 Å and 4 La at 3.47 Å [distorted cuboctahedron]", "Pd3": "3 Ga (1 at 2.51 and 2 at 2.55 Å), 2 Ni at 2.55 Å and 4 La at 3.21 Å", "Ga1": "4 Pd at 2.55 Å, 4 Ni at 3.02 Å and 4 La at 3.28 Å [distorted cuboctahedron]", "Ga2": "5 Pd at 2.51 Å and 4 La at 3.33 Å"}, "lowest_mixture_of_other_formulas": [{"formula": "LaPd2Ga", "space_group": "Pnma", "share_of_atoms": 0.6, "formation_energy_eV_per_atom": -0.898, "structure_is_from": "the Materials Project"}, {"formula": "LaPd2Ga2", "space_group": "P4/nmm", "share_of_atoms": 0.25, "formation_energy_eV_per_atom": -0.87, "structure_is_from": "the Materials Project"}, {"formula": "Ni2Ga", "space_group": "Pmma", "share_of_atoms": 0.15, "formation_energy_eV_per_atom": -0.333, "structure_is_by_analogy": true}], "energy_above_that_mixture_meV_per_atom": 64}, "structure": {"cell": {"a": 4.271, "c": 10.45}, "sites": [["La", "2g", 0, 0.5, 0.2382], ["Ni", "1a", 0, 0, 0], ["Pd", "1c", 0.5, 0.5, 0.5], ["Pd", "1d", 0, 0, 0.5], ["Pd", "2g", 0, 0.5, 0.8671], ["Ga", "1b", 0.5, 0.5, 0], ["Ga", "2g", 0, 0.5, 0.627]], "relaxed_in": "r²SCAN", "before_relaxation": {"source": "a calculated one from the Alexandria database", "space_group": "P-4m2", "cell": {"a": 4.331, "c": 10.419}, "sites": [["La", "2g", 0, 0.5, 0.2387], ["Ni", "1a", 0, 0, 0], ["Pd", "1c", 0.5, 0.5, 0.5], ["Pd", "1d", 0, 0, 0.5], ["Pd", "2g", 0, 0.5, 0.8674], ["Ga", "1b", 0.5, 0.5, 0], ["Ga", "2g", 0, 0.5, 0.6268]]}}, "notes_on_the_results": {"notes": ["The formation energy is relative to double hcp La, ferromagnetic fcc Ni, fcc Pd (ferromagnetic in r²SCAN, unlike the real metal; the moments lower that metal by about 10 meV per Pd atom) and α-Ga.", "No lower state came from starting with parallel or opposed spins."]}, "run_times": {"relaxation_and_ground_state": ["The learned potential PET-OMat, first guess at the structure, which DFT may not use (10 atoms): 10 s on 4 vCPUs (AMD EPYC).", "r²SCAN single point, 9 runs (10 atoms): from 14 s (192 k-points, light settings) to 39 s (486 k-points) on 4 vCPUs (AMD EPYC), summing to 3.7 min.", "r²SCAN single point, 3 runs (20 atoms, spin-polarised, light settings): from 28 s (100 k-points) to 40 s (128 k-points) on 16 vCPUs (AMD EPYC), summing to 97 s.", "r²SCAN relaxation (10 atoms, 196 k-points, 6 steps): 52 s on 4 vCPUs (AMD EPYC).", "r²SCAN relaxation (10 atoms, 486 k-points, 5 steps): 23 s on 16 vCPUs (AMD EPYC).", "r²SCAN single point with band energies (10 atoms, 256 k-points, bands at 126 k-points): 14 s on 16 vCPUs (AMD EPYC).", "Together these used 55 vCPU-minutes."]}}